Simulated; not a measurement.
{"formula": "ZnAl1.75Ga0.25O4", "space_group": "Fd-3m", "property": "random alloy", "of": {"alloy": "Zn(Al1-xGax)2O4", "x": 0.125}, "method": {"name": "r²SCAN on a special quasirandom cell of 112 atoms, at 0 K and without the entropy of mixing; the gap is HSE06's without spin–orbit coupling, self-consistent on one k-point, plus what a dense mesh adds in the end members, and with degenerate band edges averaged", "program": "The DFT code, and icet 4.0 for the arrangement"}, "notes": ["In our tests two codes' mixing energies differed by up to 1.3 meV per atom, which here would be 0.04 eV in the interaction parameter.", "The cell holds only 4 Ga atoms, so it is a rough stand-in for a random alloy, above all for the bowing.", "The distances are means over each shared site's 6 nearest atoms.", "The formation energy is relative to hcp Zn, fcc Al, α-Ga and O₂ molecules.", "Our list of phases has no other structure of this formula, so none was compared."], "values": {"band_gap_eV": 5.76, "band_gap_with_spin_orbit_eV": 5.76, "gap_type": "direct", "valence_top_at": "Γ", "conduction_bottom_at": "Γ", "bowing_at_this_x_eV": 0.53, "end_members_gaps_in_this_structure_eV": {"ZnAl2O4": 5.99, "ZnGa2O4": 4.4}, "mixing_energy_meV_per_atom": 2.5, "interaction_parameter_eV_per_shared_site": 0.079, "formation_energy_eV_per_atom": -2.783, "density_g_per_cm3": 4.83, "volume_Å3_per_atom": 9.53, "volume_above_vegards_law_percent": 0.0, "mean_nearest_neighbour_distances_Å": {"Al–O": 1.91, "Ga–O": 1.98}}, "structure": {"origin_choice": 2, "cell": {"a": 8.111}, "sites": [["Zn", "8a", 0.125, 0.125, 0.125], [{"Al": 0.875, "Ga": 0.125}, "16d", 0.5, 0.5, 0.5], ["O", "32e", 0.2638, 0.2638, 0.2638]], "relaxed_in": "r²SCAN", "starting_structure": "one between the relaxed ZnAl2O4 and ZnGa2O4, both begun in the structure of ZnAl2O4, which is a measured one from the Crystallography Open Database"}, "ground_state": {"method": "r²SCAN", "program": "dft", "energy_above_hull_meV_per_atom": 2}, "notes_on_the_results": {"notes": ["The bowing is of the gap at Γ, which is 5.99 eV in ZnAl2O4 and 4.61 in ZnGa2O4.", "The structure is the supercell's average, in ZnAl2O4's symmetry, and the atoms lie up to 0.07 Å from its sites. A learned potential took the relaxation's first steps, and DFT finished it."], "on_the_method": {"known_error": "In our tests on crystals other than halides to which it gave 4 to 6 eV, HSE06 missed 14 measured band gaps by 0.4 eV on average, nearly always too narrow, and 28 edges of absorption by as much, either way."}}, "run_times": {"this_property": ["r²SCAN single point, 6 runs (14 atoms): from 4 s (4×4×4 k-mesh, spin-polarised) to 17 s (4×4×4 k-mesh) on 4 vCPUs, summing to 50 s.", "r²SCAN relaxation, 2 runs (14 atoms, 4×4×4 k-mesh): 7 s (4 steps) and 11 s (5 steps) on 4 vCPUs.", "r²SCAN relaxation (112 atoms, 2×2×2 k-mesh, 4 steps): 41 s on 16 vCPUs (AMD EPYC).", "r²SCAN single point with band energies, 6 runs (14 atoms): from 4 s (4×4×4 k-mesh, bands at 32 k-points) to 10 s (4×4×4 k-mesh, bands at 2 k-points) on 4 vCPUs, summing to 37 s.", "r²SCAN single point with band energies (112 atoms, 1 k-point, bands at 13 k-points): 50 s on 16 vCPUs (AMD EPYC).", "The learned potential PET-MAD, first guess at the structure, which DFT may not use (14 atoms): 24 s on 4 vCPUs (AMD EPYC).", "The learned potential PET-MAD, relaxations of the shaken end members, with the choice of their supercell (112 atoms): 85 s on 4 vCPUs (AMD EPYC).", "HSE06 single point with band energies, 4 runs (14 atoms, bands at 2 k-points): from 12 s (4×4×4 k-mesh) to 21 s (2×2×2 k-mesh) on 16 vCPUs (AMD EPYC), summing to 68 s.", "icet and the learned potential PET-MAD, search for a special quasirandom structure, and its relaxation to start DFT from (112 atoms): 32 s on 4 vCPUs (Intel Xeon).", "r²SCAN+SOC single point with band energies, 2 runs (14 atoms, 2×2×2 k-mesh, bands at 2 k-points): 10 to 27 s each on 4 vCPUs (AMD EPYC).", "HSE06 single point with unfolded bands (112 atoms, 1 k-point, bands at 2 k-points): 6.0 min on 16 vCPUs (AMD EPYC).", "Together these used 2.6 vCPU-hours.", "Its runs, timed or not, include those on its pure end members."]}}